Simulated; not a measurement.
{"formula": "AgTe3", "space_group": "Im-3m", "property": "surface energy and work function", "of": {"face": "(1 1 0)", "termination": "half a plane of Te, with AgTe at 2.15 Å beneath it as cut"}, "method": {"name": "r²SCAN+rVV10 on a slab", "program": "dft", "known_error": "In our r²SCAN tests, work functions were 0.2 eV too low on average and up to 0.7 (37 faces of 16 crystals), and five elements' mean surface energies within 21% of measurement; compounds' are untested."}, "notes": ["The surface stress is rough: in our test on one face of a metal, it went from 0.8 to 1.9 N/m with the mesh and the thickness.", "The cut leaves half of one plane on each side, and a face that ends in a whole plane can have very different values.", "The cut breaks 7.7 Ag–Te (3.04 Å) and 7.7 Te–Te (3.04 Å) bonds per nm², for the two new faces together.", "The slab is bare and stoichiometric. A learned potential (PET-OMat) chose its cut and starting positions, from which r²SCAN+rVV10 relaxed it, with its middle held. A reconstruction may have been missed, and no other thickness was tried.", "The values leave out spin–orbit coupling.", "The remaining notes are on the crystal's structure and ground state.", "The measured crystal that matches it was made under high pressure, and may be only metastable at normal pressure."], "caution": "Some of these results are doubtful; see the notes after them.", "structure": {"cell": {"a": 6.074}, "sites": [["Ag", "2a", 0, 0, 0], ["Te", "6b", 0, 0.5, 0.5]], "relaxed_in": "r²SCAN+rVV10", "starting_structure": "a measured one from the Crystallography Open Database", "slab": {"atoms": 32, "thickness_A": 17.2, "surface_cell": {"a": 6.07, "b": 8.59, "gamma": 90.0}}}, "values": {"surface_energy_J_per_m2": 0.45, "work_function_eV": 4.79, "tensile_surface_stress_averaged_over_directions_N_per_m": 0.8, "outer_atoms_move_out_from_slab_middle_A": {"Te": -0.18}}, "ground_state": {"method": "r²SCAN+rVV10", "program": "dft", "energy_above_hull_meV_per_atom": 11, "magnetic_order": "none"}, "notes_on_the_results": {"notes": ["The final run, on a finer mesh than the relaxation's, leaves forces of up to 0.09 eV/Å, so the moves are rough.", "Another cut of this face gives 0.46 J/m², as the mean of its two sides.", "The remaining notes are on the crystal's structure and ground state.", "The crystal's relaxation began in space group R3m with 4 atoms in the primitive cell, and ended within 0.03 Å of the higher symmetry of space group Im-3m."]}, "run_times": {"this_property": ["The learned potential PET-OMat, first guess at the structure, which DFT may not use (4 atoms): 9 s on 4 vCPUs (AMD EPYC).", "The learned potential PET-OMat, screening and relaxations of candidate slabs, 3 runs (at most 112 atoms): from 39 s (1 face) to 1.9 min (9 faces) on 16 vCPUs, summing to 3.3 min.", "r²SCAN+rVV10 relaxation in a fixed cell, 5 runs (cell with vacuum): from 29 s (16 atoms, 49 k-points, 5 steps) to 3.6 min (48 atoms, 20 k-points, 6 steps) on 16 vCPUs (AMD EPYC), summing to 8.6 min.", "r²SCAN+rVV10 single point, 8 runs: from 26 s (4 atoms, 2,079 k-points) to 2.2 min (48 atoms, 42 k-points, cell with vacuum) on 16 vCPUs (AMD EPYC), summing to 8.4 min.", "r²SCAN+rVV10 single point, 2 runs (4 atoms): 54 s (1,782 k-points) and 57 s (1,936 k-points) on 4 vCPUs (AMD EPYC).", "Together these used 5.5 vCPU-hours.", "These runs were for 5 cuts of its faces together."]}}